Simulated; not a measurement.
{"formula": "In5Ga4", "space_group": "C2/m", "property": "electric field gradients and quadrupole couplings", "method": {"name": "r²SCAN", "program": "dft", "known_error": "In our tests on 74 crystals, 83 quadrupole couplings of various elements lay typically 10% from the measured ones, and within 25% four times in five, though small ones can be far off."}, "notes": ["The gradients are for atoms at rest. Vzz is the tensor's principal value of largest size. A coupling is the size of eQVzz/h, for the isotope's tabulated quadrupole moment Q (Stone, IAEA, INDC(NDS)-0833, 2021). A site's number counts its element's sites in the structure's order.", "Spin–orbit coupling is left out, which can move the gradients at and beside In. In our tests it moved some heavy elements' by next to nothing, and Bi's in Bi₂Se₃ by over half."], "caution": "Some of these results are doubtful; see the notes after them.", "values": {"sites": {"In1": {"Vzz_1e21_V_per_m2": 5.49, "asymmetry": 0.19, "isotope": "115In", "quadrupole_coupling_size_MHz": 102, "highest_NQR_line_MHz": 17.0}, "In2": {"Vzz_1e21_V_per_m2": -2.16, "asymmetry": 0.25, "isotope": "115In", "quadrupole_coupling_size_MHz": 40.3, "highest_NQR_line_MHz": 6.68}, "In3": {"Vzz_1e21_V_per_m2": 9.35, "asymmetry": 0.53, "isotope": "115In", "quadrupole_coupling_size_MHz": 175, "highest_NQR_line_MHz": 28.4}, "Ga1": {"Vzz_1e21_V_per_m2": -3.37, "asymmetry": 0.58, "Vzz_axis": "at 26° to its shortest bond (to Ga)", "isotope": "69Ga", "quadrupole_coupling_size_MHz": 13.9, "highest_NQR_line_MHz": 7.36}, "Ga2": {"Vzz_1e21_V_per_m2": -0.52, "asymmetry": 0.69, "Vzz_axis": "along b", "isotope": "69Ga", "quadrupole_coupling_size_MHz": 2.16, "highest_NQR_line_MHz": 1.16}}}, "structure": {"cell": {"a": 11.94, "b": 4.256, "c": 9.638, "beta": 121.17}, "sites": [["In", "2a", 0, 0, 0], ["In", "4i", 0.1285, 0, 0.3907], ["In", "4i", 0.2453, 0, 0.8426], ["Ga", "4i", 0.3738, 0, 0.3997], ["Ga", "4i", 0.4511, 0, 0.1808]], "relaxed_in": "r²SCAN", "starting_structure": "a calculated one from the Alexandria database"}, "ground_state": {"method": "r²SCAN", "program": "dft", "energy_above_hull_meV_per_atom": 60, "magnetic_order": "none"}, "notes_on_the_results": {"notes": ["At Ga2, a coarser mesh of k-points changes the gradient by 21%.", "By Löwdin's projections, Ga1's p orbital along the axis of Vzz holds 0.72 electrons, and the two across it 0.67 each on average; Ga2's p orbital along the axis of Vzz holds 0.68 electrons, and the two across it 0.65 each on average. These counts move charge from anions to cations, so they compare only between sites with like neighbours, and to about 0.03 electron. In our tests an imbalance of under 0.2 electron followed the gradient poorly.", "At In1, In2 and In3, a coarser mesh of k-points may change the gradient by up to a quarter, or by 0.04 × 10²¹ V/m² where it is small."]}, "run_times": {"this_property": ["r²SCAN single point with electric field gradients, 2 runs (9 atoms): 24 s (945 k-points) and 38 s (1,920 k-points) on 16 vCPUs (AMD EPYC).", "r²SCAN single point (9 atoms, 432 k-points): 20 s on 16 vCPUs (AMD EPYC).", "Together these used 22 vCPU-minutes."]}}